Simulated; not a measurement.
{"formula": "SrLaAsSe", "space_group": "R3m", "property": "point defect", "of": {"defect": "Y on Sr's site"}, "method": {"name": "r²SCAN+rVV10 supercell at one k-point, searched from several starting structures in PBEsol, corrected for its size, and set against HSE06's band edges", "program": "VASP 6.6.1, with our DFT code for the band edges and the permittivity, and pydefect 0.10.1 for the correction"}, "notes": ["Charges from +1 to −1 were calculated, in a supercell of 48 atoms whose images lie 11.7 Å apart. There, at one mean-value k-point, away from Γ, VASP relaxed ten defect structures with PBEsol, and then, with r²SCAN+rVV10, the best at each charge that the defect held. A relaxation stops, often at its first step in the second functional, once it is predicted to gain under 4 meV more in the first or 8 meV in the second, and that gain is counted. One that runs out of steps may have up to 50 meV left. The size correction (after Kumagai and Oba) uses a static permittivity of 14.8 to 19.6 by axis.", "Only the nearest neighbours are listed, so longer bonds may be left out.", "The remaining notes are on the crystal's structure and ground state.", "The gap in r²SCAN+rVV10 is typically 20 to 30% too narrow, by our tests."], "caution": "Some of these results are doubtful; see the notes after them.", "structure": {"cell": {"a": 4.402, "c": 21.583}, "sites": [["Sr", "3a", 0, 0, 0], ["La", "3a", 0, 0, 0.4933], ["As", "3a", 0, 0, 0.753], ["Se", "3a", 0, 0, 0.2456]], "relaxed_in": "r²SCAN+rVV10", "starting_structure": "a calculated one from the Alexandria database"}, "values": {"host_band_gap_eV": 1.36, "stable_charges": [1, 0], "transition_levels": [{"charges": "+1/0", "above_valence_band_eV": 1.35, "below_conduction_band_eV": 0.02, "kind": "shallow donor"}], "formation_energy_with_fermi_level_at_valence_band_top_eV": {"+1": -0.95, "0": 0.39}, "formation_energy_with_fermi_level_in_mid_gap_eV": -0.27, "growth_for_these_energies": {"favours_the_defect": "most", "chemical_potentials_from_elements_at_0_K_eV": {"Y": -0.43, "Sr": -0.15}, "in_equilibrium_with": ["the phases into which the crystal would decompose, in its place", "solid LaAs from the Materials Project", "solid SrSe from the Materials Project", "solid YAs from the Materials Project", "solid La₆As₅Se from Alexandria"]}}, "ground_state": {"method": "r²SCAN+rVV10", "program": "our DFT code", "energy_above_hull_meV_per_atom": 65, "magnetic_order": "none"}, "notes_on_the_results": {"notes": ["Aligned by the mean electrostatic potential, HSE06's valence-band top lies 0.18 eV below r²SCAN+rVV10's, and its conduction-band bottom 0.08 eV above r²SCAN+rVV10's, whose gap is 1.10 eV with the supercell's settings. Unless it is said below, a deep level stays put while those edges move, so its depth changes by that edge's shift.", "The level (+1/0) is shallow: no deeper state of its electron was found by a search that began in PBEsol, and a hydrogen-like model with a calculated band mass of 0.36 free-electron masses binds it by roughly 0.016 eV.", "At a charge of +1, it has 3 As at 2.93 Å and 3 Se at 3.07 Å, where Sr had 3 As at 3.15 Å and 3 Se at 3.17 Å.", "These energies put the crystal 65 meV per atom above its competing phases of other formulas, so it is taken as level with them, which narrows the chemical potentials' range or fixes them.", "Much of the conduction-band bottom lies on La, whose 4f levels r²SCAN+rVV10 misplaces, so the defect's levels are less sure than usual. At a charge of −1 the extra electrons spread widely from each of the search's usual starting structures that settled in PBEsol, whose conduction band lies too low. So four distorted starting structures were relaxed again at a k-point where that band lies 0.27 eV higher. None gave a settled structure with those electrons localised in the gap. A DX centre isn't ruled out.", "With the Fermi level less than 0.95 eV above the valence-band top its energy is below zero, so it would form until it had pushed the Fermi level back. No growth is in equilibrium with so unstable a crystal. Its own atoms' chemical potentials are on average 0.07 eV higher than those that are used, and one element's may be many times that, which would shift the formation energies, but not the levels."], "on_the_method": {"known_error": "Twenty donors' levels were 0.15 eV from measured ones on average, but the seven deeper than 0.1 eV were 0.4 off and the worst 1.4; formation energies were 0.5 eV off for Schottky and Frenkel pairs, nearly all in halides, and a like calculation of neutral oxygen vacancies was 0.8 eV off."}}, "run_times": {"this_property": ["Our DFT code, r²SCAN single point, 2 runs (4 atoms): 5 s (108 k-points) and 9 s (338 k-points) on 4 vCPUs (AMD EPYC).", "Our DFT code, r²SCAN single point with band energies, 3 runs (4 atoms): from 5 s (108 k-points, bands at 8 k-points) to 11 s (108 k-points, bands at 69 k-points) on 4 vCPUs (AMD EPYC), summing to 24 s.", "Our DFT code, HSE06 single point (4 atoms, 108 k-points): 16 s on 16 vCPUs (AMD EPYC).", "Our DFT code, r²SCAN DFPT Γ-point phonons, permittivity and Born charges with their ground state (4 atoms, 196 k-points, further k-points of its own for the field's response): 23 s on 16 vCPUs (AMD EPYC).", "pydefect, finite-size charge corrections, 9 runs: 2 to 3 s each on 4 vCPUs, summing to 26 s.", "Its runs, timed or not, include those on the perfect crystal, and any on an element, but not those behind its hull of competing phases."]}}